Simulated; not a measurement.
{"formula": "CsEuAsS3", "space_group": "P2_1/c", "property": "phonon spectrum", "method": {"name": "harmonic phonons by finite displacements in r²SCAN+rVV10", "program": "The DFT code for the forces and phonopy 4.13 for the interpolation, with our own scripts for the force constants and sums", "known_error": "In our tests of r²SCAN on magnetic insulators, mostly with a U, the highest optical frequency at Γ, without any longitudinal shift, was typically 1% from the measured one and at worst 35% (17 crystals), and the entropy, which lacks the spins' part, up to 22% too low (4)."}, "notes": ["The force constants are from frozen waves at 8 distinct wavevectors, on a superlattice that is at least 16 Å across.", "The LO–TO splitting is from Born charges and ε∞ found by perturbation theory with PBEsol+U, on the crystal as relaxed in PBEsol+U, with a U of 8.8 eV on Eu, so the longitudinal modes and the highest frequency are less sure than the rest.", "The optical frequencies at Γ are without the shift of the longitudinal modes.", "The sums over the modes are given whether or not the crystal survives to each temperature, and leave out anharmonicity, thermal expansion and the spins' part.", "An instability between the calculated wavevectors could be missed, as could a weak one to a uniform strain.", "The Debye temperature is that of a Debye spectrum with the same mean frequency, and can lie far from the usual one, which rests on the sound waves.", "The dispersion's lines are in the reciprocal axes of the conventional cell, and run from Γ up to the wave that doubles the primitive cell. A point with * is interpolated, which is least sure for the lowest branches, and can make a real mode imaginary. At ζ = 0 the longitudinal modes have their shift for that direction.", "Wavevectors q are in the reciprocal axes of the conventional cell.", "The remaining notes are on the crystal's structure and ground state.", "r²SCAN can make the volume of a compound of divalent Eu 5% too small.", "r²SCAN puts europium's filled 4f states too high, so the real gap may be much wider than r²SCAN's.", "r²SCAN+rVV10 can choose the wrong magnetic order, or give one to a crystal that really has none."], "caution": "The crystal's structure or ground state is in some doubt; see the notes after the results.", "structure": {"cell": {"a": 9.391, "b": 8.35, "c": 8.78, "beta": 104.39}, "sites": [["Cs", "4e", 0.0907, 0.0735, 0.2234], ["Eu", "4e", 0.4388, 0.7199, 0.464], ["As", "4e", 0.2868, 0.0481, 0.6508], ["S", "4e", 0.1819, 0.6893, 0.0771], ["S", "4e", 0.2657, 0.0805, 0.898], ["S", "4e", 0.4697, 0.0219, 0.2845]], "relaxed_in": "r²SCAN+rVV10", "starting_structure": "a measured one from the Crystallography Open Database"}, "values": {"has_imaginary_modes": false, "highest_frequency_cm-1": 381, "optical_frequencies_at_gamma_cm-1": [34, 34, 41, 44, 47, 48, 49, 54, 54, 55, 57, 58, 61, 63, 64, 64, 70, 73, 77, 80, 81, 81, 82, 83, 88, 91, 92, 93, 99, 101, 101, 102, 109, 129, 130, 132, 133, 151, 153, 153, 162, 168, 174, 174, 180, 199, 202, 207, 207, 212, 213, 216, 217, 223, 233, 240, 246, 316, 316, 322, 331, 343, 348, 351, 355, 373, 376, 376, 376], "highest_longitudinal_frequency_at_gamma_cm-1": 380, "frequencies_at_zone_boundary_cm-1": {"q = (1/2, 0, 0)": [23, 24, 26, 34, 39, 41, 43, 44, 46, 51, 51, 53, 58, 61, 62, 63, 64, 67, 70, 71, 72, 74, 75, 75, 77, 80, 81, 85, 93, 94, 94, 99, 101, 102, 103, 109, 129, 131, 132, 134, 152, 152, 153, 162, 166, 176, 178, 181, 200, 202, 208, 210, 211, 213, 215, 216, 223, 235, 240, 246, 317, 317, 323, 344, 347, 347, 351, 354, 374, 374, 377, 377], "q = (0, 0, 1/2)": [24, 24, 28, 28, 39, 39, 47, 47, 50, 50, 54, 54, 58, 58, 58, 58, 65, 65, 67, 67, 76, 76, 81, 81, 84, 84, 88, 88, 88, 88, 97, 97, 99, 99, 104, 104, 131, 131, 133, 133, 144, 144, 157, 157, 168, 168, 186, 186, 200, 200, 211, 211, 214, 214, 217, 217, 232, 232, 241, 241, 314, 314, 326, 326, 348, 348, 358, 358, 374, 374, 377, 377], "q = (0, 1/2, 0)": [24, 24, 33, 33, 37, 37, 42, 42, 51, 51, 56, 56, 58, 58, 60, 60, 64, 64, 70, 70, 74, 74, 77, 77, 79, 79, 87, 87, 90, 90, 94, 94, 100, 100, 106, 106, 129, 129, 137, 137, 154, 154, 159, 159, 171, 171, 177, 177, 206, 206, 207, 207, 212, 212, 216, 216, 230, 230, 243, 243, 316, 316, 325, 325, 346, 346, 357, 357, 372, 372, 381, 381], "q = (1/2, 0, 1/2)": [28, 28, 35, 35, 38, 38, 48, 48, 50, 50, 56, 56, 58, 58, 63, 63, 65, 65, 68, 68, 73, 73, 76, 76, 81, 81, 86, 86, 88, 88, 96, 96, 99, 99, 103, 103, 131, 131, 134, 134, 144, 144, 157, 157, 168, 168, 187, 187, 200, 200, 211, 211, 214, 214, 217, 217, 232, 232, 240, 240, 316, 316, 327, 327, 350, 350, 356, 356, 375, 375, 376, 376], "q = (1/2, 1/2, 0)": [29, 29, 35, 35, 39, 39, 41, 41, 53, 53, 57, 57, 58, 58, 62, 62, 65, 65, 70, 70, 73, 73, 76, 76, 78, 78, 85, 85, 88, 88, 94, 94, 100, 100, 106, 106, 128, 128, 137, 137, 155, 155, 158, 158, 171, 171, 176, 176, 206, 206, 207, 207, 212, 212, 215, 215, 230, 230, 243, 243, 316, 316, 328, 328, 346, 346, 357, 357, 371, 371, 380, 380], "q = (0, 1/2, 1/2)": [30, 30, 35, 35, 42, 42, 46, 46, 50, 50, 51, 51, 57, 57, 58, 58, 67, 67, 70, 70, 74, 74, 75, 75, 80, 80, 84, 84, 89, 89, 98, 98, 99, 99, 106, 106, 132, 132, 133, 133, 143, 143, 158, 158, 168, 168, 187, 187, 205, 205, 208, 208, 212, 212, 216, 216, 235, 235, 237, 237, 314, 314, 326, 326, 350, 350, 351, 351, 374, 374, 380, 380], "q = (1/2, 1/2, 1/2)": [34, 34, 40, 40, 46, 46, 48, 48, 50, 50, 52, 52, 58, 58, 59, 59, 65, 65, 66, 66, 72, 72, 74, 74, 81, 81, 85, 85, 88, 88, 97, 97, 99, 99, 106, 106, 132, 132, 132, 132, 144, 144, 157, 157, 169, 169, 186, 186, 204, 204, 208, 208, 212, 212, 216, 216, 236, 236, 236, 236, 316, 316, 325, 325, 350, 350, 351, 351, 376, 376, 378, 378]}, "dispersion_cm-1": {"(ζ, 0, 0)": {"ζ = 0": [0, 0, 0, 34, 36, 41, 44, 47, 48, 49, 54, 54, 55, 57, 58, 61, 63, 64, 64, 70, 75, 77, 81, 81, 81, 82, 87, 88, 92, 93, 95, 99, 101, 101, 105, 109, 129, 130, 132, 133, 151, 153, 153, 162, 168, 174, 178, 180, 199, 202, 207, 208, 212, 216, 217, 218, 223, 235, 240, 246, 316, 316, 322, 343, 346, 351, 351, 355, 375, 376, 376, 376], "ζ = 1/4*": [12, 16, 27, 32, 35, 42, 44, 46, 48, 48, 49, 56, 56, 58, 60, 63, 64, 66, 67, 68, 74, 76, 78, 79, 81, 82, 83, 86, 92, 94, 94, 99, 101, 101, 103, 109, 129, 131, 132, 133, 151, 152, 153, 162, 167, 175, 178, 181, 200, 202, 208, 208, 211, 215, 216, 216, 223, 235, 240, 246, 317, 317, 322, 344, 346, 350, 351, 354, 374, 375, 377, 377], "ζ = 1/2": [23, 24, 26, 34, 39, 41, 43, 44, 46, 51, 51, 53, 58, 61, 62, 63, 64, 67, 70, 71, 72, 74, 75, 75, 77, 80, 81, 85, 93, 94, 94, 99, 101, 102, 103, 109, 129, 131, 132, 134, 152, 152, 153, 162, 166, 176, 178, 181, 200, 202, 208, 210, 211, 213, 215, 216, 223, 235, 240, 246, 317, 317, 323, 344, 347, 347, 351, 354, 374, 374, 377, 377]}, "(0, ζ, 0)": {"ζ = 0": [0, 0, 0, 34, 34, 41, 44, 47, 48, 49, 54, 54, 55, 58, 58, 61, 63, 64, 64, 70, 73, 78, 81, 81, 82, 83, 83, 88, 91, 92, 95, 101, 101, 101, 102, 109, 129, 130, 133, 142, 151, 153, 156, 162, 169, 174, 174, 180, 202, 205, 207, 207, 212, 213, 216, 217, 231, 233, 240, 246, 316, 316, 322, 331, 343, 348, 355, 362, 373, 376, 376, 380], "ζ = 1/4*": [17, 17, 30, 34, 34, 37, 43, 44, 46, 49, 52, 55, 56, 59, 60, 61, 63, 67, 68, 70, 74, 74, 78, 80, 81, 82, 86, 87, 91, 91, 93, 98, 100, 101, 103, 109, 128, 130, 134, 141, 152, 155, 156, 162, 170, 172, 176, 179, 204, 205, 207, 209, 210, 214, 215, 217, 231, 232, 241, 246, 316, 316, 323, 329, 344, 347, 356, 360, 371, 374, 379, 381], "ζ = 1/2": [24, 24, 33, 33, 37, 37, 42, 42, 51, 51, 56, 56, 58, 58, 60, 60, 64, 64, 70, 70, 74, 74, 77, 77, 79, 79, 87, 87, 90, 90, 94, 94, 100, 100, 106, 106, 129, 129, 137, 137, 154, 154, 159, 159, 171, 171, 177, 177, 206, 206, 207, 207, 212, 212, 216, 216, 230, 230, 243, 243, 316, 316, 325, 325, 346, 346, 357, 357, 372, 372, 381, 381]}, "(0, 0, ζ)": {"ζ = 0": [0, 0, 0, 34, 38, 41, 44, 47, 48, 49, 54, 54, 56, 57, 58, 61, 63, 64, 64, 70, 77, 81, 81, 81, 82, 83, 84, 88, 92, 93, 98, 99, 101, 101, 103, 109, 130, 131, 132, 133, 152, 153, 153, 162, 168, 174, 177, 180, 199, 202, 207, 212, 212, 216, 216, 217, 223, 237, 240, 246, 316, 316, 322, 332, 343, 351, 355, 365, 375, 376, 376, 376], "ζ = 1/4*": [13, 17, 27, 32, 33, 42, 42, 48, 51, 52, 53, 54, 55, 58, 60, 61, 61, 63, 67, 67, 77, 79, 80, 81, 84, 84, 86, 87, 91, 92, 94, 98, 100, 100, 104, 107, 131, 131, 132, 134, 147, 149, 154, 161, 165, 173, 181, 185, 199, 201, 208, 212, 213, 215, 216, 217, 226, 237, 238, 244, 315, 315, 324, 330, 345, 350, 355, 363, 374, 375, 377, 377], "ζ = 1/2": [24, 24, 28, 28, 39, 39, 47, 47, 50, 50, 54, 54, 58, 58, 58, 58, 65, 65, 67, 67, 76, 76, 81, 81, 84, 84, 88, 88, 88, 88, 97, 97, 99, 99, 104, 104, 131, 131, 133, 133, 144, 144, 157, 157, 168, 168, 186, 186, 200, 200, 211, 211, 214, 214, 217, 217, 232, 232, 241, 241, 314, 314, 326, 326, 348, 348, 358, 358, 374, 374, 377, 377]}}, "density_of_states": {"bin_width_cm-1": 20, "percent_of_modes": [0, 7, 13, 14, 11, 5, 6, 5, 4, 2, 11, 4, 2, 0, 0, 3, 3, 5, 5, 1]}, "mean_frequency_cm-1": 154, "mean_frequency_by_element_cm-1": {"Cs": 61, "Eu": 78, "As": 169, "S": 205}, "debye_temperature_of_the_mean_frequency_K": 295, "widest_gap_cm-1": 68, "branch_groups": [{"branches": 36, "range_cm-1": [0, 109], "kinetic_energy_percent": {"Cs": 33, "Eu": 29, "S": 21, "As": 17}}, {"branches": 12, "range_cm-1": [128, 188], "kinetic_energy_percent": {"S": 73, "As": 15, "Eu": 11}}, {"branches": 12, "range_cm-1": [199, 246], "kinetic_energy_percent": {"S": 90}}, {"branches": 8, "range_cm-1": [314, 365], "kinetic_energy_percent": {"S": 70, "As": 29}}, {"branches": 4, "range_cm-1": [371, 381], "kinetic_energy_percent": {"S": 78, "As": 21}}], "zero_point_energy_meV_per_atom": 28.6, "vibrational_free_energy_meV_per_atom": {"50 K": 27, "100 K": 21, "200 K": -4, "298 K": -40, "600 K": -193, "1000 K": -456}, "vibrational_entropy_J_per_K_mol_atoms": {"50 K": 7.4, "100 K": 16.9, "200 K": 30.5, "298 K": 39.6, "600 K": 56.4, "1000 K": 69.0}, "isochoric_heat_capacity_J_per_K_mol_atoms": {"50 K": 10.5, "100 K": 16.9, "200 K": 21.9, "298 K": 23.4, "600 K": 24.5, "1000 K": 24.8}, "isochoric_specific_heat_at_298_K_J_per_g_K": 0.308, "mean_on_site_force_constant_N_per_m": {"Cs": 32, "Eu": 71, "As": 185, "S": 98}, "rms_displacement_along_one_axis_at_298_K_Å": {"Cs": 0.148, "Eu": 0.137, "As": 0.125, "S": 0.145}, "rms_displacement_along_one_axis_at_0_K_Å": {"Cs": 0.049, "Eu": 0.044, "As": 0.047, "S": 0.061}, "rms_displacement_by_axis_at_298_K_Å": {"Cs": {"a": 0.133, "b": 0.154, "c": 0.155}, "Eu": {"a": 0.133, "b": 0.12, "c": 0.149}, "As": {"a": 0.143, "b": 0.113, "c": 0.118}, "S": {"a": 0.133, "b": 0.147, "c": 0.148}}}, "ground_state": {"method": "r²SCAN+rVV10", "program": "dft", "energy_above_hull_meV_per_atom": 12, "magnetic_order": "ferromagnetic", "kind_of_order_is_decided_in_this_method": false}, "notes_on_the_results": {"notes": ["The zone's boundary is listed only where a wave doubles the cell. The softest mode there has 65% of its kinetic energy on Eu, 17% on S and 13% on As, and moves the atoms mostly along c. Eu moves furthest.", "The forces are those of its calculated ferromagnetic order at 0 K.", "The remaining notes are on the crystal's structure and ground state.", "The magnetic order is undecided, since the lowest states are too close to rank with confidence."]}, "run_times": {"this_property": ["r²SCAN+rVV10 single point, 163 runs (spin-polarised): from 52 s (24 atoms, 96 k-points) to 16 min (48 atoms, 48 k-points) on 16 vCPUs, summing to 9.8 h.", "PBEsol+U single point (24 atoms, 18 k-points, spin-polarised): 49 s on 4 vCPUs (Intel Xeon).", "PBEsol+U single point (24 atoms, 60 k-points, spin-polarised): 21 s on 16 vCPUs (AMD EPYC).", "PBEsol+U relaxation (24 atoms, 18 k-points, spin-polarised, 5 steps): 18 s on 16 vCPUs (AMD EPYC).", "PBEsol+U single point with band energies, 3 runs (24 atoms, 60 k-points, spin-polarised): from 29 s (bands at 21 k-points) to 36 s (bands at 48 k-points) on 16 vCPUs (AMD EPYC), summing to 1.7 min.", "PBEsol+U DFPT permittivity and Born charges with their ground state (24 atoms, 24 k-points, further k-points of its own for the field's response, spin-polarised): 83 s on 16 vCPUs (AMD EPYC).", "phonopy, phonon spectrum and thermal properties from given force constants (24 atoms): 13 s on 4 vCPUs (Intel Xeon).", "phonopy, phonon density of states from given force constants (24 atoms): 2 s on 4 vCPUs (Intel Xeon).", "phonopy, phonon dispersion from given force constants (24 atoms): 2 s on 4 vCPUs (Intel Xeon).", "Together these used 158 vCPU-hours."]}}